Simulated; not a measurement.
{"formula": "LiAl(PO4)(OH)", "space_group": "P-1", "property": "relaxed structure and ground state", "method": {"name": "r²SCAN", "program": "dft", "in_general": "The crystal is relaxed with density functional theory in a plane-wave PAW code, using r²SCAN, a meta-GGA functional, with spin. DFT starts from a learned potential's guess (PET-MAD or PET-OMat) where that lies near the starting structure, and from the starting structure too where the guess goes far. A few collinear magnetic orders are tried wherever a moment survives, and the relaxation keeps the starting symmetry unless such an order lowers it. All this is at 0 K, for perfectly ordered crystals, without zero-point energy, spin–orbit coupling, a Hubbard U or long-range dispersion forces."}, "structure": {"cell": {"a": 5.032, "b": 5.192, "c": 7.037, "alpha": 106.55, "beta": 109.33, "gamma": 97.93}, "sites": [["Li", "2i", 0.2508, 0.6088, 0.1837], ["Al", "1a", 0, 0, 0], ["Al", "1b", 0, 0, 0.5], ["H", "2i", 0.3407, 0.0703, 0.347], ["P", "2i", 0.3255, 0.6411, 0.7674], ["O", "2i", 0.1211, 0.673, 0.8905], ["O", "2i", 0.139, 0.9594, 0.2746], ["O", "2i", 0.2611, 0.7902, 0.6047], ["O", "2i", 0.3034, 0.3319, 0.6611], ["O", "2i", 0.3562, 0.2392, 0.0724]], "relaxed_in": "r²SCAN", "starting_structure": "a measured one from the Crystallography Open Database", "before_relaxation": {"space_group": "P-1", "cell": {"a": 5.032, "b": 5.188, "c": 7.019, "alpha": 106.62, "beta": 109.27, "gamma": 97.9}, "sites": [["Li", "2i", 0.2506, 0.6102, 0.1899], ["Al", "1a", 0, 0, 0], ["Al", "1b", 0, 0, 0.5], ["H", "2i", 0.312, 0.054, 0.348], ["P", "2i", 0.3261, 0.6418, 0.7665], ["O", "2i", 0.1221, 0.6753, 0.8897], ["O", "2i", 0.1361, 0.9581, 0.2735], ["O", "2i", 0.2627, 0.7903, 0.6035], ["O", "2i", 0.3018, 0.3326, 0.6592], ["O", "2i", 0.3562, 0.24, 0.0743]]}}, "values": {"volume_Å3_per_atom": 8.93, "density_g_per_cm3": 3.02, "formation_energy_eV_per_atom": -2.556, "cohesive_energy_eV_per_atom": 5.34, "band_gap_eV": 6.75, "least_direct_gap_eV": 6.79, "magnetic_order": "none"}, "measured": ["Measured at an unlisted temperature: a = 5.032 Å, b = 5.188 Å, c = 7.019 Å, α = 106.62°, β = 109.27° and γ = 97.90° (Groat et al., American Mineralogist 75, 992, 1990; COD 9001290). The relaxed volume is 0.3% larger. In the measured cell, the relaxed fractional coordinates put every atom but H within 0.05 Å of its measured place, and every H within 0.16 Å. A measured place of H is often rough, above all where it was found with X-rays, which hardly see H and put it too near the atom that it is bonded to."], "notes_on_the_results": {"notes": ["Relaxed LiAl(PO₄)(OH): space group P-1, 18 atoms in the primitive cell, 8.93 Å³ per atom, 3.02 g/cm³", "Neighbours: Li has 6 O (5 at 1.97 to 2.09 and 1 at 2.82 Å) and 1 Li at 2.75 Å [4 more O at 3.24 to 3.34 Å]. Al1 and Al2 have 6 O at 1.85 to 1.92 Å [AlO₆ octahedron, angles 86 to 94°]. H has 1 O at 0.97 Å, and faces 1 O at 1.91 Å (O–H···O 160°). P has 4 O (2 at 1.53, 1 at 1.54 and 1 at 1.55 Å). O1 has 1 P at 1.55 Å, 1 Al at 1.92 Å and 2 Li at 2.02 and 2.09 Å. O2 has 1 H at 0.97 Å, 2 Al at 1.91 Å and 1 Li at 1.97 Å. O3 has 1 P at 1.53 Å, 1 Al at 1.91 Å (P–O–Al 140°) and 1 Li at 2.82 Å. O4 and O5 have 1 P at 1.53 to 1.54 Å, 1 Al at 1.85 to 1.90 Å and 1 Li at 2.07 to 2.08 Å. The shortest Li–P distance is 2.62 Å, Li–Al 2.92 Å and Al–Al 3.52 Å.", "DFT ends in this structure both from the starting structure and from a learned potential's guess.", "Formation energy: −2.556 eV per atom, from bcc Li (space group Im-3m), fcc Al (space group Fm-3m), H₂ molecules, black P (space group Cmce; measured enthalpies usually start from red P or else from white P, which lies higher) and O₂ molecules.", "Magnetism: no moments survive from a start with parallel spins.", "Band gap (r²SCAN): 6.75 eV, indirect, from a point near k = (0.34, 0.08, −0.23) to Γ. The least direct gap is 6.79 eV, at Γ. Here k is in the reciprocal axes of the conventional cell."]}, "run_times": {"this_calculation": ["r²SCAN single point, 3 runs (18 atoms): from 6 s to 10 s (both of those: 72 k-points, spin-polarised) on 16 vCPUs, summing to 25 s.", "r²SCAN relaxation, 2 runs (18 atoms, 7 steps): 9 s (72 k-points) and 17 s (45 k-points) on 16 vCPUs (Intel Xeon).", "r²SCAN single point with band energies, 2 runs (18 atoms, 72 k-points): 7 s (bands at 30 k-points) and 10 s (bands at 215 k-points) on 16 vCPUs (AMD EPYC).", "r²SCAN single point with band energies (18 atoms, 72 k-points, bands at 15 k-points): 6 s on 4 vCPUs (AMD EPYC).", "Together these used 19 vCPU-minutes."]}}